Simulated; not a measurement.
{"formula": "ZnSn3(P2O7)2", "space_group": "P2_1/c", "property": "spin–orbit splittings at the band edges", "method": {"name": "r²SCAN with spin–orbit coupling", "program": "dft", "known_error": "In our tests on 11 semiconductors with no atom heavier than tellurium, r²SCAN's split-off energies were typically 5% under the measured ones (in Carrier and Wei, arXiv:cond-mat/0403409), while its gaps are usually too narrow, and its spin splittings have had only one test against measurement (Sakano et al., arXiv:1205.3005)."}, "notes": ["The bands, and so the gap, were made self-consistent with spin–orbit coupling, with no atom moved.", "The crystal has an inversion, which with time reversal keeps every level twofold, so no band's spins are split.", "Coordinates of k are in the reciprocal axes of the conventional cell.", "The remaining notes are on the crystal's structure and ground state.", "The gap of an oxide of Zn, Cd, In or tetravalent Sn in r²SCAN is often half the real one."], "values": {"r²SCAN_gap_without_the_coupling_eV": 2.33, "r²SCAN_gap_with_the_coupling_eV": 2.29, "valence_top_at": "zone-boundary point k = (0, 0.5, 0.5)", "conduction_bottom_at": "zone-boundary point k = (0.5, 0, 0)", "valence_spin_splitting_meV": 0, "valence_spin_splitting_coefficient_α_eV_Å": 0, "conduction_spin_splitting_meV": 0, "conduction_spin_splitting_coefficient_α_eV_Å": 0}, "structure": {"cell": {"a": 8.476, "b": 7.509, "c": 9.747, "beta": 102.37}, "sites": [["Zn", "2a", 0, 0, 0], ["Sn", "2b", 0.5, 0, 0], ["Sn", "4e", 0.2952, 0.1403, 0.4692], ["P", "4e", 0.0574, 0.0554, 0.697], ["P", "4e", 0.3078, 0.7134, 0.1752], ["O", "4e", 0.0921, 0.0865, 0.8556], ["O", "4e", 0.1305, 0.6336, 0.1739], ["O", "4e", 0.1209, 0.5402, 0.866], ["O", "4e", 0.14, 0.1969, 0.6236], ["O", "4e", 0.2682, 0.6105, 0.5979], ["O", "4e", 0.388, 0.5765, 0.0938], ["O", "4e", 0.4041, 0.7258, 0.3235]], "relaxed_in": "r²SCAN", "starting_structure": "a calculated one from the Materials Project"}, "ground_state": {"method": "r²SCAN", "program": "dft", "energy_above_hull_meV_per_atom": 88, "magnetic_order": "none"}, "notes_on_the_results": {"notes": ["Without the coupling, neither edge is a threefold level that lies clear of the other bands, so no split-off energy is given."]}, "run_times": {"this_property": ["r²SCAN+SOC single point with band energies (44 atoms, 18 k-points, with a search for the band edges over many further k-points): 56 s on 16 vCPUs (Intel Xeon)."]}}